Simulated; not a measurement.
{"formula": "Th4AmO10", "space_group": "I4/mmm", "property": "magnetic ground state among collinear orders", "method": {"name": "r²SCAN", "program": "dft", "known_error": "On compounds of Ce, Yb and the actinides in our tests, it told rightly whether a magnet has a net moment or is an antiferromagnet in 29 of 41, and gave moments to 30 of 43 that have no magnetic order."}, "notes": ["The moments are spins alone, and a site's is that within a sphere whose radius is about 0.4 of its atom's shortest bond.", "A label such as O2 counts that element's sites, in the structure's order.", "The values with spin–orbit coupling rest on a further run, with no atom moved and the spins started along c. All the others leave it out.", "The polarisation is averaged over about 0.1 eV.", "Nearly all the compounds of Am from which the hull is built are copies of like elements' compounds, so a missing competing phase is likelier than usual.", "A partly filled 5f shell has several states in r²SCAN, and a calculation can end in one that is up to 0.1 eV per atom above the lowest, with another gap and another ranking of the magnetic orders. In our tests against measurement, r²SCAN bound trivalent americium too weakly, by about 0.8 eV for each Am atom, and tetravalent by 0.4. So it can make americium divalent where it really isn't.", "The moments on americium are the spins alone, without the orbital moment, which opposes the spin and is usually as large or larger. The real moments on americium, and their order, may be quite different, or they may vanish.", "r²SCAN can give a metal moments that are too large, or that the real one lacks, and can choose the wrong order."], "caution": "Some of these results are doubtful; see the notes after them.", "values": {"magnetic_order": "ferromagnetic", "kind_of_order_is_decided_in_this_method": false, "net_moment_μB_per_formula_unit": 5.0, "magnetisation_T": 0.27, "site_moments_μB": {"Am": 4.9, "O2": -0.08}, "spin_polarisation_at_fermi_level_percent": 100, "whole_band_gap_of_the_insulating_spin_eV": 3.66, "with_spin_orbit": {"sizes_of_spin_moments_μB": {"Am": 4.66}, "net_spin_moment_μB_per_formula_unit": 4.83}, "without_it_on_the_same_k_points": {"sizes_of_spin_moments_μB": {"Am": 4.89}, "net_spin_moment_μB_per_formula_unit": 5.0}, "list_of_orders": [{"order": "parallel spins", "energy_meV_per_magnetic_atom": 0}, {"order": "spins opposed in none of the Am–Am pairs at 3.93 Å and all at 14.21 Å", "energy_meV_per_magnetic_atom": 0.1}, {"order": "spins opposed in half of the Am–Am pairs at 3.93 Å and half at 14.21 Å", "energy_meV_per_magnetic_atom": 22}, {"order": "spins opposed in 1/4 of the Am–Am pairs at 3.93 Å and 1/4 at 14.21 Å", "energy_meV_per_magnetic_atom": 31}, {"order": "spins opposed in all of the Am–Am pairs at 3.93 Å and half at 14.21 Å", "energy_meV_per_magnetic_atom": 66}]}, "structure": {"cell": {"a": 3.929, "c": 27.869}, "sites": [["Th", "4e", 0, 0, 0.1995], ["Th", "4e", 0, 0, 0.4016], ["Am", "2a", 0, 0, 0], ["O", "4d", 0, 0.5, 0.25], ["O", "8g", 0, 0.5, 0.0482], ["O", "8g", 0, 0.5, 0.149]], "relaxed_in": "r²SCAN", "starting_structure": "a guess, made by putting other elements into another crystal's structure, with its cell estimated from like compounds, by learned potentials and a fit to DFT's volumes"}, "ground_state": {"method": "r²SCAN", "program": "dft", "energy_above_hull_meV_per_atom": 21}, "notes_on_the_results": {"notes": ["By their coarse meshes of k-points, the list's energies can be several meV off.", "The magnetic order is undecided, since the lowest states are too close to rank with confidence. One of them has opposed spins and no net moment, and the values are for another.", "This is the lowest state found from five collinear starts. The list's distances and energies, per Am, are from rougher runs with fewer k-points, on the structure relaxed from parallel spins. With the full k-points, and relaxed only where that promised a gain, the best other state lies within 0.1 meV per Am of it.", "The ground state's Fermi level lies about 0.5 eV below a gap of about 0.4 eV, with 1 hole between them for every 15 atoms. It is a half-metal, with its gap in the minority spin. r²SCAN puts the filled 5f levels of americium too high and the empty ones too low, which can close a gap, and then makes its magnetic order and spin polarisation unreliable. Such salts are usually insulators, so the real crystal may well have a gap.", "Spin–orbit coupling takes the ground state's density of states at the Fermi level from 0.11 to 0.14 per eV per atom."]}}